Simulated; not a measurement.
{"formula": "La2PtAu3Sn4", "space_group": "P-4m2", "property": "Mössbauer parameters", "of": {"nucleus": "197Au"}, "method": {"name": "r²SCAN", "program": "dft", "known_error": "Those of linear gold(I) were 11 to 38% too small, and those of square-planar gold(III) up to 1.9 mm/s off, most of all where the measured one is near zero."}, "notes": ["Spin–orbit coupling is left out, which can move the gradients at and beside Pt, Au and Sn. In our tests it moved some heavy elements' by next to nothing, and Bi's in Bi₂Se₃ by over half.", "The line was fitted to shifts from −1.47 to +2.45 mm/s, so one outside that range may be further off."], "values": {"sites": {"Au1": {"isomer_shift_mm_per_s": null, "quadrupole_splitting_mm_per_s": -1.38, "Vzz_1e21_V_per_m2": -13.0, "asymmetry": 0, "Vzz_axis": "along c"}, "Au2": {"isomer_shift_mm_per_s": null, "quadrupole_splitting_mm_per_s": -0.46, "Vzz_1e21_V_per_m2": -4.36, "asymmetry": 0.15, "Vzz_axis": "along c (towards a neighbouring Sn)"}}}, "structure": {"cell": {"a": 4.672, "c": 11.058}, "sites": [["La", "2g", 0, 0.5, 0.2306], ["Pt", "1a", 0, 0, 0], ["Au", "1b", 0.5, 0.5, 0], ["Au", "2g", 0, 0.5, 0.6374], ["Sn", "1c", 0.5, 0.5, 0.5], ["Sn", "1d", 0, 0, 0.5], ["Sn", "2g", 0, 0.5, 0.8766]], "relaxed_in": "r²SCAN", "starting_structure": "a calculated one from the Alexandria database"}, "ground_state": {"method": "r²SCAN", "program": "dft", "energy_above_hull_meV_per_atom": 49, "magnetic_order": "none"}, "notes_on_the_results": {"notes": ["The parameters are for atoms at rest. Velocities are for the γ ray of 77.3 keV. The splitting has the sign of eQVzz, for the ground level's tabulated quadrupole moment Q of +547 mb (Stone, IAEA, INDC(NDS)-0833, 2021). A site's number counts its element's sites in the structure's order.", "At Au1 the isomer shift comes out as +2.70 mm/s.", "At Au2 the isomer shift comes out as +3.31 mm/s.", "By Löwdin's projections in the DFT code, Au1's d orbitals hold 9.62 electrons, and dxy + dx²−y² − (dxz + dyz)/2 − dz² is +0.02, with z along the axis of Vzz; Au2's d orbitals hold 9.60 electrons, and dxy + dx²−y² − (dxz + dyz)/2 − dz² is 0.00, with z along the axis of Vzz. These counts move charge from anions to cations, so they compare only between sites with like neighbours, and to about 0.03 electron. A positive imbalance makes Vzz more positive, but uneven p orbitals, which aren't counted, often outweigh it.", "The isomer shift is against a source in Pt, from the density at the nucleus by a straight line that is fitted to the measured shifts of 12 sites. It misses those by nearly a fifth of their range, so the shift isn't given as a value."]}, "run_times": {"this_property": ["r²SCAN single point with electric field gradients (10 atoms, 1,620 k-points): 2.1 min on 4 vCPUs (Intel Xeon).", "r²SCAN single point with electric field gradients on a coarser k-mesh as a check (10 atoms, 768 k-points): 2.4 min on 4 vCPUs (Intel Xeon).", "r²SCAN single point (10 atoms, 384 k-points): 51 s on 4 vCPUs (AMD EPYC).", "Together these used 21 vCPU-minutes."]}}